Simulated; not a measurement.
{"formula": "Sc2O2(SeO3)", "space_group": "P2_1/c", "property": "phonon spectrum", "method": {"name": "harmonic phonons by finite displacements in r²SCAN", "program": "The DFT code for the forces and phonopy 4.13 for the interpolation, with our own scripts for the force constants and sums", "known_error": "In our tests of r²SCAN on insulators without moments, the highest optical frequency at Γ, without any longitudinal shift, was typically 1.3% from the measured one (91 crystals) and the entropy at 298 K 1.2% (62), with nine in ten within about 6 and 4%, but one soft polar mode was 30% too low."}, "notes": ["The force constants are from frozen waves at 8 distinct wavevectors, on a superlattice that is at least 10 Å across.", "The LO–TO splitting is from Born charges and ε∞ found by perturbation theory with r²SCAN.", "The optical frequencies at Γ are without the shift of the longitudinal modes.", "The sums over the modes are given whether or not the crystal survives to each temperature, and leave out anharmonicity and thermal expansion.", "An instability between the calculated wavevectors could be missed, as could a weak one to a uniform strain.", "The Debye temperature is that of a Debye spectrum with the same mean frequency, and can lie far from the usual one, which rests on the sound waves.", "The dispersion's lines are in the reciprocal axes of the conventional cell, and run from Γ up to the wave that doubles the primitive cell. A point with * is interpolated, which is least sure for the lowest branches, and can make a real mode imaginary. At ζ = 0 the longitudinal modes have their shift for that direction. Only the lowest and the highest modes are listed, and … stands for the rest.", "Wavevectors q are in the reciprocal axes of the conventional cell.", "The remaining notes are on the crystal's structure and ground state.", "The gap in r²SCAN is typically 20 to 30% too narrow, by our tests."], "structure": {"cell": {"a": 7.9, "b": 5.277, "c": 11.22, "beta": 113.14}, "sites": [["Sc", "4e", 0.0191, 0.0453, 0.1503], ["Sc", "4e", 0.1984, 0.0199, 0.4989], ["Se", "4e", 0.4047, 0.109, 0.8346], ["O", "4e", 0.0365, 0.7498, 0.5323], ["O", "4e", 0.1118, 0.6386, 0.8209], ["O", "4e", 0.2584, 0.1394, 0.9145], ["O", "4e", 0.2672, 0.2341, 0.6867], ["O", "4e", 0.4531, 0.6473, 0.1008]], "relaxed_in": "r²SCAN", "starting_structure": "a calculated one from the Materials Cloud three-dimensional crystals database, as copied in the data set Massive Atomic Diversity"}, "values": {"has_imaginary_modes": false, "highest_frequency_cm-1": 910, "optical_frequencies_at_gamma_cm-1": [84, 85, 87, 92, 106, 116, 118, 126, 136, 141, 142, 143, 154, 165, 170, 181, 181, 185, 194, 200, 210, 212, 218, 224, 224, 229, 235, 240, 243, 245, 246, 253, 265, 270, 272, 277, 277, 298, 303, 308, 329, 330, 332, 334, 343, 354, 359, 370, 375, 377, 379, 387, 388, 390, 395, 400, 402, 413, 417, 426, 427, 434, 436, 443, 446, 448, 449, 462, 462, 474, 495, 502, 510, 523, 524, 559, 612, 616, 619, 631, 641, 674, 708, 711, 713, 752, 769, 771, 806, 869, 870, 876, 884], "highest_longitudinal_frequency_at_gamma_cm-1": 910, "frequencies_at_zone_boundary_cm-1": {"q = (1/2, 0, 0)": [48, 63, 78, 79, 92, 96, 108, 110, 112, 115, 123, 141, 148, 150, 155, 159, 167, 168, 170, 177, 179, 181, 184, 188, 200, 208, 213, 220, 223, 228, 244, 247, 249, 256, 258, 259, 276, 285, 295, 296, 301, 313, 315, 326, 332, 338, 349, 349, 355, 359, 363, 364, 372, 377, 379, 382, 387, 396, 409, 410, 413, 417, 422, 429, 438, 441, 441, 446, 450, 453, 473, 474, 485, 487, 502, 511, 524, 557, 588, 614, 620, 628, 648, 651, 670, 715, 719, 722, 752, 762, 804, 815, 870, 872, 874, 909], "q = (0, 0, 1/2)": [55, 55, 58, 58, 90, 90, 106, 106, 106, 106, 126, 126, 141, 141, 163, 163, 167, 167, 174, 174, 188, 188, 205, 205, 207, 207, 219, 219, 228, 228, 242, 242, 248, 248, 268, 268, 273, 273, 280, 280, 301, 301, 311, 311, 337, 337, 352, 352, 360, 360, 368, 368, 376, 376, 389, 389, 393, 393, 412, 412, 414, 414, 422, 422, 440, 440, 444, 444, 453, 453, 455, 455, 497, 497, 513, 513, 545, 545, 603, 603, 620, 620, 637, 637, 684, 684, 739, 739, 767, 767, 807, 807, 869, 869, 887, 887], "q = (1/2, 0, 1/2)": [63, 63, 84, 84, 87, 87, 104, 104, 122, 122, 133, 133, 141, 141, 153, 153, 165, 165, 170, 170, 178, 178, 198, 198, 210, 210, 219, 219, 232, 232, 236, 236, 254, 254, 257, 257, 285, 285, 292, 292, 298, 298, 317, 317, 331, 331, 355, 355, 359, 359, 361, 361, 380, 380, 390, 390, 397, 397, 402, 402, 417, 417, 421, 421, 439, 439, 440, 440, 451, 451, 468, 468, 497, 497, 517, 517, 550, 550, 581, 581, 622, 622, 643, 643, 711, 711, 721, 721, 749, 749, 811, 811, 870, 870, 890, 890], "q = (1/2, 1/2, 0)": [64, 64, 86, 86, 97, 97, 112, 112, 126, 126, 143, 143, 148, 148, 156, 156, 164, 164, 173, 173, 185, 185, 202, 202, 207, 207, 209, 209, 228, 228, 233, 233, 249, 249, 259, 259, 280, 280, 289, 289, 300, 300, 322, 322, 338, 338, 345, 345, 352, 352, 373, 373, 379, 379, 388, 388, 405, 405, 413, 413, 416, 416, 421, 421, 429, 429, 439, 439, 460, 460, 488, 488, 494, 494, 505, 505, 547, 547, 600, 600, 615, 615, 635, 635, 690, 690, 735, 735, 742, 742, 770, 770, 878, 878, 882, 882], "q = (1/2, 1/2, 1/2)": [66, 66, 86, 86, 101, 101, 115, 115, 126, 126, 135, 135, 152, 152, 157, 157, 165, 165, 179, 179, 185, 185, 188, 188, 204, 204, 208, 208, 229, 229, 238, 238, 248, 248, 253, 253, 288, 288, 294, 294, 300, 300, 320, 320, 336, 336, 345, 345, 348, 348, 370, 370, 375, 375, 395, 395, 406, 406, 407, 407, 417, 417, 421, 421, 436, 436, 436, 436, 471, 471, 473, 473, 496, 496, 506, 506, 555, 555, 583, 583, 621, 621, 638, 638, 706, 706, 709, 709, 761, 761, 763, 763, 878, 878, 883, 883], "q = (0, 1/2, 1/2)": [80, 80, 89, 89, 103, 103, 120, 120, 121, 121, 133, 133, 140, 140, 161, 161, 161, 161, 175, 175, 188, 188, 191, 191, 202, 202, 217, 217, 225, 225, 242, 242, 259, 259, 260, 260, 277, 277, 284, 284, 291, 291, 316, 316, 340, 340, 341, 341, 352, 352, 374, 374, 377, 377, 387, 387, 408, 408, 410, 410, 417, 417, 421, 421, 429, 429, 436, 436, 467, 467, 482, 482, 500, 500, 502, 502, 563, 563, 572, 572, 633, 633, 636, 636, 707, 707, 707, 707, 751, 751, 767, 767, 879, 879, 884, 884], "q = (0, 1/2, 0)": [83, 83, 88, 88, 101, 101, 113, 113, 120, 120, 134, 134, 155, 155, 161, 161, 168, 168, 168, 168, 182, 182, 192, 192, 200, 200, 214, 214, 224, 224, 241, 241, 257, 257, 266, 266, 270, 270, 284, 284, 296, 296, 323, 323, 334, 334, 342, 342, 355, 355, 371, 371, 375, 375, 385, 385, 408, 408, 411, 411, 417, 417, 425, 425, 430, 430, 438, 438, 462, 462, 481, 481, 498, 498, 503, 503, 553, 553, 596, 596, 625, 625, 642, 642, 686, 686, 719, 719, 751, 751, 768, 768, 877, 877, 887, 887]}, "dispersion_cm-1": {"(ζ, 0, 0)": {"ζ = 0": [0, 0, 0, 84, 85, 89, 92, 106, 116, 118, 126, 136, 141, 142, 144, 154, 165, "…", 815, 869, 870, 884, 909], "ζ = 1/4*": [36, 38, 70, 83, 87, 88, 92, 108, 112, 118, 132, 133, 138, 148, 149, "…", 815, 870, 870, 880, 909], "ζ = 1/2": [48, 63, 78, 79, 92, 96, 108, 110, 112, 115, 123, 141, 148, 150, 155, "…", 815, 870, 872, 874, 909]}, "(0, ζ, 0)": {"ζ = 0": [0, 0, 0, 84, 85, 87, 92, 106, 116, 118, 126, 136, 141, 142, 143, 154, 165, "…", 806, 869, 876, 884, 902], "ζ = 1/4*": [55, 58, 70, 88, 90, 94, 100, 114, 119, 131, 133, 136, 145, 151, 153, "…", 789, 872, 877, 884, 896], "ζ = 1/2": [83, 83, 88, 88, 101, 101, 113, 113, 120, 120, 134, 134, 155, 155, 161, 161, 168, 168, 168, 168, 182, 182, 192, 192, 200, 200, 214, 214, 224, 224, "…", 719, 719, 751, 751, 768, 768, 877, 877, 887, 887]}, "(0, 0, ζ)": {"ζ = 0": [0, 0, 0, 84, 85, 88, 92, 106, 116, 118, 126, 136, 141, 142, 148, 154, 165, "…", 807, 869, 870, 884, 889], "ζ = 1/4*": [29, 31, 58, 76, 79, 89, 92, 105, 112, 120, 123, 130, 139, 145, 152, "…", 807, 869, 870, 885, 888], "ζ = 1/2": [55, 55, 58, 58, 90, 90, 106, 106, 106, 106, 126, 126, 141, 141, 163, 163, 167, 167, 174, 174, 188, 188, 205, 205, 207, 207, 219, 219, 228, 228, "…", 739, 739, 767, 767, 807, 807, 869, 869, 887, 887]}}, "density_of_states": {"bin_width_cm-1": 50, "percent_of_modes": [0, 6, 8, 10, 10, 9, 6, 10, 11, 6, 3, 3, 5, 1, 4, 3, 1, 4, 0]}, "mean_frequency_cm-1": 374, "mean_frequency_by_element_cm-1": {"Sc": 285, "Se": 261, "O": 432}, "debye_temperature_of_the_mean_frequency_K": 718, "widest_gap_cm-1": 53, "branch_groups": [{"branches": 92, "range_cm-1": [0, 815], "kinetic_energy_percent": {"O": 61, "Sc": 26, "Se": 13}}, {"branches": 4, "range_cm-1": [868, 910], "kinetic_energy_percent": {"O": 89}}], "zero_point_energy_meV_per_atom": 69.6, "vibrational_free_energy_meV_per_atom": {"50 K": 69, "100 K": 68, "200 K": 60, "298 K": 44, "600 K": -39, "1000 K": -204}, "vibrational_entropy_J_per_K_mol_atoms": {"50 K": 1.0, "100 K": 4.2, "200 K": 11.8, "298 K": 18.5, "600 K": 33.3, "1000 K": 45.4}, "isochoric_heat_capacity_J_per_K_mol_atoms": {"50 K": 2.5, "100 K": 7.3, "200 K": 14.7, "298 K": 18.7, "600 K": 23.0, "1000 K": 24.2}, "isochoric_specific_heat_at_298_K_J_per_g_K": 0.602, "mean_on_site_force_constant_N_per_m": {"Sc": 258, "Se": 554, "O": 221}, "rms_displacement_along_one_axis_at_298_K_Å": {"Sc": 0.07, "Se": 0.079, "O": 0.094}, "rms_displacement_along_one_axis_at_0_K_Å": {"Sc": 0.041, "Se": 0.038, "O": 0.059}, "rms_displacement_by_axis_at_298_K_Å": {"Sc": {"a": 0.075, "b": 0.068, "c": 0.067}, "Se": {"a": 0.071, "b": 0.09, "c": 0.076}, "O": {"a": 0.093, "b": 0.101, "c": 0.09}}}, "ground_state": {"method": "r²SCAN", "program": "dft", "energy_above_hull_meV_per_atom": 0, "magnetic_order": "none"}, "notes_on_the_results": {"notes": ["The zone's boundary is listed only where a wave doubles the cell. The softest mode there has 48% of its kinetic energy on Sc, 39% on O and 13% on Se."]}, "run_times": {"this_property": ["r²SCAN single point (32 atoms, 32 k-points): 30 s on 4 vCPUs (AMD EPYC).", "r²SCAN single point, 216 runs: from 14 s (32 atoms, 32 k-points) to 45 s (64 atoms, 16 k-points) on 16 vCPUs (AMD EPYC), summing to 1.7 h.", "r²SCAN DFPT permittivity and Born charges with their ground state (32 atoms, 24 k-points, further k-points of its own for the field's response): 24 s on 16 vCPUs (AMD EPYC).", "phonopy, phonon spectrum and thermal properties from given force constants (32 atoms): 9 s on 4 vCPUs (AMD EPYC).", "phonopy, phonon density of states from given force constants (32 atoms): 4 s on 4 vCPUs (AMD EPYC).", "phonopy, phonon dispersion from given force constants (32 atoms): 2 s on 4 vCPUs (AMD EPYC).", "Together these used 28 vCPU-hours."]}}